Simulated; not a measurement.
{"formula": "LaCm3O4Br4", "space_group": "Amm2", "property": "relaxed structure and formation energy", "method": {"name": "r²SCAN+rVV10", "program": "dft", "known_error": "On compounds of Pa to Cm in our tests, with or without rVV10, it missed over 50 measured formation enthalpies by 0.07 to 0.08 eV per atom and 147 volumes by 2.2% on average."}, "notes": ["DFT took every step of the relaxation. No distortion of lower symmetry was looked for, except any that an order of spins or orbitals brings, so the crystal may be unstable against one.", "The values with spin–orbit coupling rest on a further run, with no atom moved and the spins started along c. All the others leave it out. With Pa to Cm we haven't tested the coupling's effect on the formation energy against measurement, and it can differ much between functionals and between programs.", "The hull is built from a list of measured and predicted phases of these elements, in the same method. Most of those were relaxed by a learned potential and then loosely by DFT, which in a few left the potential's cell as it was.", "In our tests the cohesive energies of Th to Cm missed by up to 1 eV per atom.", "The density takes Cm's mass number as 247.", "A label such as Cm1 counts that element's sites, in the structure's order.", "Our list of phases has no other structure of this formula, so none was compared.", "Nearly all the compounds of Cm from which the hull is built are copies of like elements' compounds, so a missing competing phase is likelier than usual.", "Curium has no stable isotope, so this crystal is radioactive.", "Its gap is called direct or indirect in the zone of the magnetic cell, which is twice as large as the crystal's primitive cell and folds its bands.", "The gap in r²SCAN+rVV10 is typically 20 to 30% too narrow, by our tests.", "With spin–orbit coupling a gap in r²SCAN+rVV10 is usually too narrow, so it needn't be nearer the real one than the gap without.", "r²SCAN+rVV10 can choose the wrong magnetic order, or give one to a crystal that really has none."], "values": {"formation_energy_eV_per_atom": -3.148, "energy_above_hull_meV_per_atom": 4, "cohesive_energy_eV_per_atom": 5.98, "band_gap_eV": 3.82, "gap_is_direct": false, "least_direct_gap_eV": 3.99, "density_g_per_cm3": 8.54, "volume_Å3_per_atom": 20.48, "magnetic_order": "antiferromagnetic", "kind_of_order_is_decided_in_this_method": true, "net_moment_μB_per_formula_unit": 0.0, "formation_energy_with_spin_orbit_eV_per_atom": -3.126, "band_gap_with_spin_orbit_eV": 3.44, "dimensions_of_bonding": 3, "is_polar": true, "nearest_neighbours_Å": {"Cm–O": 2.3, "La–O": 2.36, "Cm–Br": 3.19}, "neighbours": {"La": "4 O (2 at 2.36 and 2 at 2.39 Å) and 5 Br (4 at 3.24 and 1 at 3.66 Å) [1 more Br at 3.94 Å]", "Cm1": "4 O (2 at 2.30 and 2 at 2.32 Å) and 4 Br at 3.19 Å", "Cm2": "4 O (3 at 2.32 and 1 at 2.33 Å), 5 Br (2 at 3.19, 2 at 3.23 and 1 at 3.75 Å), 2 Cm at 3.68 Å and 2 La at 3.74 Å [1 more Br at 3.92 Å]", "O1": "4 Cm at 2.32 Å", "O2": "2 Cm at 2.33 Å and 2 La at 2.36 Å", "O3": "3 Cm (1 at 2.30 and 2 at 2.32 Å) and 1 La at 2.39 Å", "Br1": "4 Cm at 3.23 Å and 1 La at 3.66 Å", "Br2": "4 Cm at 3.19 Å", "Br3": "3 Cm (2 at 3.19 and 1 at 3.75 Å) and 2 La at 3.24 Å"}, "lowest_mixture_of_other_formulas": [{"formula": "CmOBr", "space_group": "P4/nmm", "share_of_atoms": 0.75, "formation_energy_eV_per_atom": -3.091, "structure_is_by_analogy": true}, {"formula": "LaOBr", "space_group": "P4/nmm", "share_of_atoms": 0.25, "formation_energy_eV_per_atom": -3.334, "structure_is_from": "the Materials Project"}], "energy_above_that_mixture_meV_per_atom": 4}, "structure": {"cell": {"a": 4.005, "b": 8.007, "c": 15.324}, "sites": [["La", "2a", 0, 0, 0], ["Cm", "2a", 0, 0, 0.4928], ["Cm", "4e", 0.5, 0.2491, 0.84], ["O", "2b", 0.5, 0, 0.4157], ["O", "2b", 0.5, 0, 0.918], ["O", "4d", 0, 0.2472, 0.4166], ["Br", "2a", 0, 0, 0.2386], ["Br", "2a", 0, 0, 0.7429], ["Br", "4e", 0.5, 0.2405, 0.5957]], "relaxed_in": "r²SCAN+rVV10", "before_relaxation": {"source": "a guess, made by putting other elements into another crystal's structure, with its cell estimated from like compounds, by learned potentials and a fit to DFT's volumes", "space_group": "Amm2", "cell": {"a": 3.984, "b": 7.974, "c": 17.163}, "sites": [["La", "2a", 0, 0, 0], ["Cm", "2a", 0, 0, 0.4903], ["Cm", "4e", 0.5, 0.2494, 0.8568], ["O", "2b", 0.5, 0, 0.4228], ["O", "2b", 0.5, 0, 0.9248], ["O", "4d", 0, 0.2471, 0.4237], ["Br", "2a", 0, 0, 0.2594], ["Br", "2a", 0, 0, 0.7626], ["Br", "4e", 0.5, 0.2369, 0.5898]]}}, "notes_on_the_results": {"notes": ["Through its 4 O and 5 Br, La shares faces with 2 La and 2 Cm, edges with 8 Cm, and corners with 4 Cm. Through its 4 O and 4 Br, Cm1 shares faces with 2 La and 2 Cm, edges with 4 Cm, and corners with 4 La and 4 Cm. Through its 4 O and 5 Br, Cm2 shares faces with 4 Cm, edges with 4 La and 2 Cm, and corners with 6 Cm.", "The crystal's strongest bonds, judged by their lengths, formed layers before its relaxation, and now form a three-dimensional network. A bond that joins them, La–Br, has shortened from 4.45 to 3.66 Å.", "The formation energy is relative to double hcp La, antiferromagnetic distorted double hcp Cm, O₂ molecules and solid Br₂."]}, "run_times": {"relaxation_and_ground_state": ["r²SCAN+rVV10 single point, 11 runs (spin-polarised): from 17 s (12 atoms, 24 k-points, light settings) to 97 s (12 atoms, 64 k-points, light settings) on 4 vCPUs, summing to 6.9 min.", "r²SCAN+rVV10 single point, 13 runs (spin-polarised): from 12 s (24 atoms, 18 k-points, light settings) to 3.5 min (24 atoms, 120 k-points) on 16 vCPUs, summing to 9.7 min.", "r²SCAN+rVV10 relaxation, 6 runs (spin-polarised): from 33 s (12 atoms, 32 k-points, 2 steps) to 9.4 min (24 atoms, 16 k-points, 17 steps) on 16 vCPUs, summing to 18 min.", "r²SCAN+rVV10 single point with band energies, 3 runs (24 atoms, spin-polarised): from 29 s (16 k-points, bands at 11 k-points) to 3.5 min (120 k-points, bands at 21 k-points) on 16 vCPUs, summing to 6.3 min.", "r²SCAN+rVV10+SOC single point with band energies, 2 runs (24 atoms, 16 k-points): 9.2 min (bands at 11 k-points) and 64 min (with a search for the band edges over many further k-points) on 16 vCPUs (Intel Xeon).", "Together these used 29 vCPU-hours."]}}